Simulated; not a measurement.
{"formula": "Ba7InSb2O2", "space_group": "I4/mmm", "property": "magnetic moments under pressure", "method": {"name": "r²SCAN+rVV10, from cells of slightly less and more volume with the shape and atoms relaxed, at 0 K", "program": "dft", "known_error": "In our tests of r²SCAN on three strongly magnetic metals, the net moment's fall with pressure was within 12% of the measured one in two of them, but three times too small in YFe₂, and in 29 crystals whose d ln m/d ln V was 1 or more, another meta-GGA found no magnetic order in half, and typically differed by a factor of two in the rest."}, "notes": ["The values leave out spin–orbit coupling.", "The remaining notes are on the crystal's structure and ground state.", "r²SCAN+rVV10 can give a metal moments that are too large, or that the real one lacks, and can choose the wrong order."], "caution": "The crystal's structure or ground state is in some doubt; see the notes after the results.", "values": {"log_moment_slope_with_log_volume": 0.64, "hydrostatic_bulk_modulus_GPa": 37.5}, "structure": {"cell": {"a": 5.32, "c": 29.461}, "sites": [["Ba", "2a", 0, 0, 0], ["Ba", "4e", 0, 0, 0.2008], ["Ba", "8g", 0, 0.5, 0.0974], ["In", "2b", 0, 0, 0.5], ["Sb", "4e", 0, 0, 0.3194], ["O", "4e", 0, 0, 0.0978]], "relaxed_in": "r²SCAN+rVV10", "starting_structure": "a calculated one from the Alexandria database"}, "ground_state": {"method": "r²SCAN+rVV10", "program": "dft", "energy_above_hull_meV_per_atom": 15, "magnetic_order": "antiferromagnetic"}, "notes_on_the_results": {"notes": ["With 2% less and more volume (steps of 0.02 in ln V), and the shape and atoms relaxed, in the same magnetic order, the pressure changes by +0.78 and −0.72 GPa, which is a bulk modulus of 37.5 GPa. Each 1% of volume changes a by 0.29% and c by 0.41%.", "The integral of the spin density's size, which is 0.08 μB per atom, changes by −1.47% when squeezed and by +1.09% when stretched, so d ln m/d ln V is 0.64.", "The remaining notes are on the crystal's structure and ground state.", "In its magnetic order, a distortion strains the crystal by up to 0.4% and shifts atoms by up to 0.04 Å, which is averaged out in the structure that is given.", "The ground state's bands, in r²SCAN+rVV10, touch or overlap only slightly, and that functional can close a real gap."]}, "run_times": {"this_property": ["r²SCAN+rVV10 relaxation in a fixed cell, 6 runs (48 atoms, 80 k-points, spin-polarised): from 5.3 min (4 steps) to 7.8 min (5 steps) on 16 vCPUs (AMD EPYC), summing to 37 min."]}}